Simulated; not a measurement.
{"formula": "HfTa3V8", "space_group": "P3m1", "property": "Bader charges", "method": {"name": "r²SCAN, with Bader's analysis of the density", "program": "our DFT code", "known_error": "In our tests on over 100 crystals, our DFT code's and VASP's mean charges of an element differed by 0.01 e in the median, and by about 0.3 e at most, in perchlorates, where our DFT code's match a calculation with all the electrons."}, "notes": ["Sites are numbered by element in the order of the structure's list, and are given only where an element's atoms differ by 0.05 e or more.", "A Bader charge is not an oxidation state: in a salt it's usually smaller, and in an alloy it also counts how the atoms share the space.", "Our own script averages the atoms' charges, and gives any maximum of the density on a bond between two like atoms of a non-metal or metalloid to those atoms.", "Electrons between the atoms, as in an electride, count as an atom's unless the density has a maximum there.", "The values leave out spin–orbit coupling."], "structure": {"cell": {"a": 5.087, "c": 8.129}, "sites": [["Hf", "1a", 0, 0, 0], ["Ta", "1a", 0, 0, 0.3787], ["Ta", "1b", "1/3", "2/3", 0.4998], ["Ta", "1b", "1/3", "2/3", 0.8712], ["V", "1c", "2/3", "1/3", 0.4378], ["V", "1c", "2/3", "1/3", 0.9368], ["V", "3d", 0.4964, 0.5036, 0.1907], ["V", "3d", 0.8363, 0.1637, 0.6833]], "relaxed_in": "r²SCAN", "starting_structure": "a calculated one from the Open Quantum Materials Database"}, "values": {"mean_charges_e": {"Hf": 1.12, "Ta": 0.11, "V": -0.18}, "charges_of_unlike_sites_e": {"Ta1": 0.13, "Ta2": 0.2, "Ta3": -0.02, "V1": -0.15, "V2": -0.31, "V3": -0.2, "V4": -0.13}, "mean_basin_volumes_Å3": {"Hf": 14.9, "Ta": 18.7, "V": 13.9}}, "ground_state": {"method": "r²SCAN", "program": "our DFT code", "energy_above_hull_meV_per_atom": 16, "magnetic_order": "none"}, "run_times": {"this_property": ["Our DFT code, r²SCAN single point with Bader charges (12 atoms, 600 k-points): 86 s on 4 vCPUs (AMD EPYC)."]}}